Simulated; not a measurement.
{"formula": "CsHgIn2Br8", "space_group": "R-3", "property": "magnetic ground state among collinear orders", "method": {"name": "r²SCAN+rVV10", "program": "dft", "known_error": "On insulators without a U in our tests, it told rightly whether a magnet has a net moment or is an antiferromagnet in 124 of 135, missed measured ordered moments by 0.4 μB on average, and gave an order to 9 of 22 that really have none. Its competing phases and elements may have used any of our builds. Put on one zero, their energies agreed within 0.13 meV per atom in nine of ten, but about one magnetic run in fifty ended in another state."}, "notes": ["The moments are spins alone, and a site's is that within a sphere whose radius is about 0.4 of its atom's shortest bond.", "A label such as Br2 counts that element's sites, in the structure's order.", "The values with spin–orbit coupling rest on a further run, with no atom moved and the spins started along c. All the others leave it out.", "The nearest spins form triangles, whose three spins can't all be opposed. So a non-collinear order, which this search leaves out, may be lower."], "caution": "Some of these results are doubtful; see the notes after them.", "values": {"magnetic_order": "antiferromagnetic", "kind_of_order_is_decided_in_this_method": true, "net_moment_μB_per_formula_unit": 0.0, "site_moments_μB": {"Hg": [0.37, -0.37], "Br2": [0.04, -0.04]}, "with_spin_orbit": {"sizes_of_spin_moments_μB": {"Hg": 0.37}}, "without_it_on_the_same_k_points": {"sizes_of_spin_moments_μB": {"Hg": 0.37}}, "list_of_orders": [{"order": "the ground state's order (spins opposed in 2/3 of the Hg–Hg pairs at 7.06 Å and 1/3 at 10.61 Å)", "energy_meV_per_magnetic_atom": -5.8}, {"order": "spins opposed in 2/3 of the Hg–Hg pairs at 7.06 Å and 2/3 at 10.61 Å", "energy_meV_per_magnetic_atom": -5.5}, {"order": "spins opposed in none of the Hg–Hg pairs at 7.06 Å and all at 10.61 Å", "energy_meV_per_magnetic_atom": -0.8}, {"order": "parallel spins", "energy_meV_per_magnetic_atom": 0}]}, "structure": {"cell": {"a": 7.064, "c": 29.389}, "sites": [["Cs", "3a", 0, 0, 0], ["Hg", "3b", 0, 0, 0.5], ["In", "6c", 0, 0, 0.2524], ["Br", "6c", 0, 0, 0.3381], ["Br", "18f", 0.0147, 0.3092, 0.8923]], "relaxed_in": "r²SCAN+rVV10", "starting_structure": "a calculated one from the Alexandria database"}, "ground_state": {"method": "r²SCAN+rVV10", "program": "dft", "energy_above_hull_meV_per_atom": 111}, "notes_on_the_results": {"notes": ["By their coarse meshes of k-points, the list's energies can be several meV off.", "Spins are opposed in 2/3 of the Hg–Hg pairs at 7.06 Å. The spins form alternating (101) layers, 6.0 Å apart. With its spins parallel, the net moment is 1.00 μB per formula unit, which counts the spin outside the spheres too.", "This is the lowest state found from five collinear starts. The list's distances and energies, per Hg, are from rougher runs with fewer k-points, on the structure relaxed from parallel spins. With the full k-points, and relaxed only where that promised a gain, this state lies 5.8 meV per Hg below parallel spins. Relaxing this order promised next to no gain, so its structure is the one to which the parallel start relaxed. The list leaves out the state without moments, which lies at +92. In the list, the state at 0 is a metal.", "In r²SCAN+rVV10, a gap as narrow as this crystal's is often half the real one, or less."]}}